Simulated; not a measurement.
{"formula": "Zr3Co", "space_group": "Cmcm", "property": "Bader charges", "method": {"name": "r²SCAN, with Bader's analysis of the density", "program": "our DFT code", "known_error": "In our tests on over 100 crystals, our DFT code's and VASP's mean charges of an element differed by 0.01 e in the median, and by about 0.3 e at most, in perchlorates, where our DFT code's match a calculation with all the electrons."}, "notes": ["Sites are numbered by element in the order of the structure's list, and are given only where an element's atoms differ by 0.05 e or more.", "A Bader charge is not an oxidation state: in a salt it's usually smaller, and in an alloy it also counts how the atoms share the space.", "Our own script averages the atoms' charges, and gives any maximum of the density on a bond between two like atoms of a non-metal or metalloid to those atoms.", "Electrons between the atoms, as in an electride, count as an atom's unless the density has a maximum there.", "The remaining notes are on the crystal's structure and ground state.", "r²SCAN puts the magnetic metals Cr, Fe and Co too low in energy beside many of their compounds, so one that has been made can seem unstable, most of all where that element is among its competing phases.", "r²SCAN can give a metal moments that are too large, or that the real one lacks, and can choose the wrong order."], "caution": "The crystal's structure or ground state is in some doubt; see the notes after the results.", "values": {"mean_charges_e": {"Zr": 0.64, "Co": -1.92}, "charges_of_unlike_sites_e": {"Zr1": 0.76, "Zr2": 0.58}, "mean_basin_volumes_Å3": {"Zr": 19.6, "Co": 21.0}}, "structure": {"cell": {"a": 3.201, "b": 10.822, "c": 9.206}, "sites": [["Zr", "4c", 0, 0.0831, 0.25], ["Zr", "8f", 0, 0.3666, 0.0557], ["Co", "4c", 0, 0.7746, 0.25]], "relaxed_in": "r²SCAN", "starting_structure": "a measured one from the Crystallography Open Database"}, "ground_state": {"method": "r²SCAN", "program": "our DFT code", "energy_above_hull_meV_per_atom": 24, "magnetic_order": "antiferromagnetic"}, "notes_on_the_results": {"notes": ["The remaining notes are on the crystal's structure and ground state.", "Learned potentials relaxed some other structures of this formula and put them higher, and DFT didn't calculate them, so one may still be lower."]}, "run_times": {"this_property": ["Our DFT code, r²SCAN single point with Bader charges, 2 runs (16 atoms, 320 k-points, spin-polarised): 64 to 68 s each on 16 vCPUs (AMD EPYC)."]}}